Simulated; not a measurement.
{"series": "Single impacts of Ar at 50 eV on bare Mo(110), at 30° from the normal", "what_changes": "the aim, and with it the azimuth", "about": "These values are gathered from the members' own records, and the series may have further members that aren't given here. A pair of members is compared in the methods that have both. The methods disagree on it if two put it in opposite orders, each by more than any stated margin, and it's otherwise too close to tell if one is within that margin. Signs are counted likewise. A percentage is null where the mean size is within the margin. Agreement between methods doesn't show that they're right.", "quantities": [{"quantity": "the share of its energy that the projectile takes away, in %", "methods_and_checks": ["Each value is from one trajectory of a neutral atom into a slab at rest, by Born–Oppenheimer dynamics in VASP in the functional that is named. In r²SCAN this method passed our check against measured scattering and trapping of noble gases on Pt and W, which doesn't test damage or sputtering. The periodic cells are small, which can change what leaves and the damage. Such cells were tested against much larger ones with Ar, on a learned potential. Where either cell lost an atom off its top, both lost as many in about 70%. The counts of broken bonds differed by 28% of their mean. Bonds are judged by distance."], "members": [{"member": "point 1 of an evenly scattered sequence", "note": "In r²SCAN: The Ar is reflected, and keeps 20.86 eV (41.7% of its energy). Nothing else leaves within 686 fs. No bond is left broken or new.", "r²SCAN": 41.7}, {"member": "point 2 of an evenly scattered sequence", "note": "In r²SCAN: The Ar is reflected, and keeps 7.32 eV (14.6% of its energy). Nothing else leaves within 494 fs. Once relaxed, atoms of the slab that have moved by over 1 Å: 4 Mo (the deepest began level with the host's top), of which 2 took a like atom's place. The furthest move is 3.07 Å. Bonds between its remaining atoms that are broken: 23 Mo–Mo. New ones: 13 Mo–Mo (2.40 to 3.10 Å). Its own record lists a doubt.", "r²SCAN": 14.6}]}, {"quantity": "the projectile's greatest depth beneath the host's highest atom, in Å", "methods_and_checks": ["Each value is from one trajectory of a neutral atom into a slab at rest, by Born–Oppenheimer dynamics in VASP in the functional that is named. In r²SCAN this method passed our check against measured scattering and trapping of noble gases on Pt and W, which doesn't test damage or sputtering."], "members": [{"member": "point 1 of an evenly scattered sequence", "r²SCAN": -1.14}, {"member": "point 2 of an evenly scattered sequence", "note": "Its own record lists a doubt.", "r²SCAN": -0.43}]}, {"quantity": "the greatest kinetic energy of any of the slab's atoms, in eV", "methods_and_checks": ["Each value is from one trajectory of a neutral atom into a slab at rest, by Born–Oppenheimer dynamics in VASP in the functional that is named. In r²SCAN this method passed our check against measured scattering and trapping of noble gases on Pt and W, which doesn't test damage or sputtering."], "members": [{"member": "point 1 of an evenly scattered sequence", "r²SCAN": 25.94}, {"member": "point 2 of an evenly scattered sequence", "note": "Its own record lists a doubt.", "r²SCAN": 18.36}]}, {"quantity": "the potential energy at the step with the greatest force on the projectile, in eV", "methods_and_checks": ["Single points in VASP on structures from one r²SCAN trajectory for each member, counted from the slab at rest and the projectile far away. All the methods share those structures, and what an impact leaves is partly chance, so their agreement doesn't make a jump between members a trend. No such energy has been checked against a measurement."], "members": [{"member": "point 1 of an evenly scattered sequence", "r²SCAN": 30.02, "r²SCAN+rVV10": 29.82, "PBEsol": 28.86, "RPBE": 30.59}, {"member": "point 2 of an evenly scattered sequence", "note": "Its own record lists a doubt.", "r²SCAN": 28.19, "r²SCAN+rVV10": 27.98, "PBEsol": 26.89, "RPBE": 28.98}], "agreement": {"margin": 0.2, "all methods": {"on_each_member's_sign": {"agree": 2, "disagree": 0}, "on_each_pair's_order": {"agree": 1, "disagree": 0}}, "r²SCAN+rVV10 against r²SCAN": {"on_each_member's_sign": {"agree": 2, "disagree": 0}, "on_each_pair's_order": {"agree": 1, "disagree": 0}, "mean_difference": -0.205, "mean_absolute_difference_as_percent_of_the_mean_size": 0.7, "mean_absolute_difference_in_changes_between_members_as_percent_of_their_mean_size": 0.5}, "PBEsol against r²SCAN": {"on_each_member's_sign": {"agree": 2, "disagree": 0}, "on_each_pair's_order": {"agree": 1, "disagree": 0}, "mean_difference": -1.23, "mean_absolute_difference_as_percent_of_the_mean_size": 4.2, "mean_absolute_difference_in_changes_between_members_as_percent_of_their_mean_size": 7.7}, "RPBE against r²SCAN": {"on_each_member's_sign": {"agree": 2, "disagree": 0}, "on_each_pair's_order": {"agree": 1, "disagree": 0}, "mean_difference": 0.68, "mean_absolute_difference_as_percent_of_the_mean_size": 2.3, "mean_absolute_difference_in_changes_between_members_as_percent_of_their_mean_size": 12.0}}}]}